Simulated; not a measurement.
{"material": "amorphous Ta₂O₅", "defect": "B in place of Ta", "method": "These results are calculated by density functional theory, in the hybrid HSE06 unless a key names another functional. The film is modelled by 6 periodic cells, with no surface, which were chosen from 8 for a low energy and a wide gap. First the learned potential PET-MAD-S 1.6 quenched them from the melt at about 70 K/ps, with springs to keep hot anions from pairing. r²SCAN then aged each by keeping whichever of over 100 local disturbances lowered it, and r²SCAN+rVV10 relaxed it to zero stress. Plain r²SCAN then relaxed its atoms once more. Each site is a random Ta atom of a cell. The film only relaxes about the defect, and isn't melted or annealed with it, so an impurity that was there during growth may be bonded otherwise. Our plane-wave PAW DFT code relaxed each charge at fixed volume and spin, first in r²SCAN (500 eV) from distorted starts and from the neighbouring charges' structures, and then in HSE06 (450 eV) from the best of those, at Γ. Spin–orbit coupling and zero-point motion are left out. Charged cells have Kumagai and Oba's correction, and vertical levels that of Gake et al., both in our own code, with the film's dielectric constants from perturbation theory in r²SCAN, at Γ in one to three of its cells.", "known_error": "In our tests, mostly on vacancies, H and main-group guests in oxides and nitrides, a site's thermodynamic level in HSE06 moved by 0.05 eV in VASP at the same structures (root mean square), by 0.2 in a cell four times as large, and by 0.2 with 60% more starts, which moved a mean of six sites by 0.1. Most hardly moved, and a few by 1 eV or more. Those starts moved HSE06's vertical levels by 0.4 eV, and formation energies in both HSE06 and r²SCAN by 0.2, apart from two sites in Si₃N₄. Where we compared them, HSE06's gaps of such cells lay from about 1.5 eV under measured ones (SiO₂ and AlN) to about 1 over (Nb₂O₅), so whether a level near an edge is in a real film's gap isn't settled.", "check_against_measurements": "In HSE06, eleven vertical levels in amorphous oxides were 0.9 eV from measured absorption, photoemission and detrapping energies (root mean square), which misses our bar of 0.6, though an absorption also has the attraction that these leave out. The error in a change was 1.2 eV, against 2.1 for predicting none. HSE06's thermodynamic levels in two silicate glasses failed against redox potentials in melts: under 80% of pairs were in order, and changes were worse than predicting none. A melt compensates each charge and these cells don't, and the errors follow the defect's charge, by about 1 eV for each unit.", "definitions": "A level is the Fermi level at which two relaxed charges are equal in energy, whatever barrier lies between them. A vertical level keeps the atoms of its first charge, and has no attraction between electron and hole. Each method's edges are its own highest filled and lowest empty levels of the same cell with nothing added. They can be tail states, and they and the film's own traps can lie on the miscoordinated atoms that a fast quench leaves. U is the level at which a charge gains an electron less that at which it loses one. It is given only at sites where every carrier is on or beside the defect, and the spin on the B changes in both steps with no bond between anions made or broken, so its mean needn't be the difference of the mean levels. A carrier counts as spread if under about half of it lies in a sphere of 15 atoms' volume. So small a cell can't hold a shallow, hydrogen-like state. A state with no unpaired electron is spin-restricted. Each method has its own state of each charge, which is the lowest that it found, except that one with a spread carrier has to be 0.7 eV lower to count, and one with a carrier trapped elsewhere 0.5 eV. Charges that weren't tried can be lower, as the film itself can trap further carriers. A bond is any contact within 0.45 Å of the covalent radii's sum that no third atom bridges at over 80°. Formation energies have the Fermi level at the method's own valence edge, and exchange atoms with α-rhombohedral B and bcc Ta. They leave out what the glass itself gained, where undoing the defect shows a gain. If the B held all the change, its formal valence would be the charge plus 5. An atom's spin or share is that in its Voronoi cell.", "charges_tried": ["0", "−1", "−2"], "site": "3 of 6", "place_angstrom": [1.54, -0.26, 9.19], "bonds_of_the_Ta_that_was_there_in_r2scan": "O at 1.85, O at 1.87, O at 1.89, O at 1.93, O at 2.08 Å", "the_host_cells_atoms_by_number_of_bonds_in_r2scan": {"O": {"2": 53, "3": 22}, "Ta": {"5": 11, "6": 16, "7": 3}}, "structure_before_relaxing_made_from_the_r2scan_host": {"lattice_angstrom": [[11.624, -0.407, 0.183], [-0.397, 11.579, -0.076], [0.184, -0.077, 10.814]], "positions_angstrom": {"O1": [2.91, 5.74, 5.23], "O2": [9.47, 3.87, 9.41], "O3": [9.46, 6.57, 5.04], "O4": [4.05, 11.35, 11.11], "O5": [1.87, 8.79, 4.01], "O6": [4.8, 4.68, 3.79], "O7": [8.58, 9.22, 6.25], "O8": [9.9, 10.97, 2.96], "O9": [0.18, 5.49, 5.6], "O10": [2.19, 9.93, 1.69], "O11": [-0.23, 8.32, 6.18], "O12": [9.39, 3.57, 1.46], "O13": [-0.16, 4.14, 3.32], "O14": [2.23, 11.22, 5.72], "O15": [3.24, 1.93, 1.43], "O16": [4.48, 6.99, 6.96], "O17": [4.44, 8.81, 9.88], "O18": [5.48, 8.97, 5.09], "O19": [1.56, 3.87, 1.14], "O20": [4.92, 6.21, 9.63], "O21": [5.24, 0.93, 8.6], "O22": [9.74, 9.31, 0.92], "O23": [8.48, 1.84, 3.33], "O24": [10.16, 2.31, 7.24], "O25": [7.59, 8.34, 3.46], "O26": [4.18, 1.59, 3.75], "O27": [10.09, -0.37, 7.92], "O28": [4.41, 3.44, 9.27], "O29": [1.49, 6.33, 2.96], "O30": [11.2, 1.51, 1.53], "O31": [-0.09, 6.08, 8.19], "O32": [5.13, 4.33, 6.66], "O33": [-0.27, 8.4, 2.58], "O34": [5.94, 2.55, 2.35], "O35": [7.23, 10.84, 2.43], "O36": [6.73, 3.68, 8.77], "O37": [1.76, 13.21, -1.05], "O38": [2.32, 7.27, 9.05], "O39": [6.88, 7.98, 7.79], "O40": [6.9, 8.16, 10.64], "O41": [7.65, 4.67, 3.51], "O42": [7.25, 4.02, 0.59], "O43": [9.58, 0.05, 10.85], "O44": [4.47, 10.83, 3.06], "O45": [11.07, 4.9, 0.4], "O46": [9.02, 6.4, 2.07], "O47": [0.69, 7.58, 11.17], "O48": [9.08, 4.74, 6.98], "O49": [2.39, 8.75, 6.8], "O50": [6.99, 10.84, 4.9], "O51": [8.37, 1.56, 9.04], "O52": [4.29, 4.05, 0.85], "O53": [3.9, 2.04, 6.41], "O54": [9.53, 7.35, 7.84], "O55": [-0.35, 10.74, 5.89], "O56": [5.95, 5.96, 11.87], "O57": [0.88, 0.93, 7.91], "O58": [3.18, -1.08, 8.9], "O59": [7.08, 11.04, 7.51], "O60": [3.07, 7.34, 1.13], "O61": [5.25, 8.53, 2.11], "O62": [0.72, -0.31, 0.19], "O63": [7.61, 5.75, 9.79], "O64": [0.04, 9.92, 8.49], "O65": [0.96, 2.04, 5.49], "O66": [4.92, 9.73, 7.63], "O67": [6.52, 6.42, 5.03], "O68": [2.02, 0.41, 3.39], "O69": [6.92, -0.78, 10.13], "O70": [1.96, 4.55, 9.61], "O71": [7.03, 2.34, 6.74], "O72": [9.84, 0.5, 5.37], "O73": [8.9, 9.35, 9.11], "O74": [9.72, 6.78, 10.38], "O75": [2.49, 3.43, 3.85], "Ta76": [10.29, 7.63, 1.27], "Ta77": [10.3, 11.22, 1.13], "Ta78": [0.98, 6.12, 9.67], "Ta79": [8.75, 0.09, 3.91], "Ta80": [5.81, 4.73, 10.26], "Ta81": [4.82, 5.68, 5.52], "Ta82": [10.14, 9.24, 7.38], "Ta83": [10.43, 6.03, 6.7], "Ta84": [1.26, 9.54, 5.57], "Ta85": [11.37, 3.35, 1.74], "Ta86": [1.44, 5.05, 4.26], "Ta87": [9.15, 4.9, 10.83], "Ta88": [5.32, 2.56, 7.62], "Ta89": [5.12, -0.74, 9.55], "Ta90": [1.64, 8.18, 2.1], "Ta91": [2.95, 3.08, 10.59], "Ta92": [7.98, 7.63, 9.27], "Ta93": [4.91, 7.6, 0.51], "Ta94": [6.03, 9.7, 3.36], "Ta95": [8.53, -0.27, 9.2], "Ta96": [7.65, 3.27, 2.39], "Ta97": [6.67, 9.5, 6.53], "Ta98": [4.18, 3.25, 2.73], "Ta99": [2.67, 1.37, 5.02], "Ta100": [3.47, 0.06, 2.2], "Ta101": [11.16, 0.83, 6.7], "Ta102": [8.04, 6.6, 3.88], "Ta103": [8.47, 3.08, 7.84], "Ta104": [3.69, 8.22, 8.07], "B105": [1.54, -0.26, 9.19]}}, "gap_in_hse06_ev": 4.79, "gap_in_r2scan_ev": 3.71, "levels": [{"charges": "0/−1", "above_valence_edge_in_hse06_ev": 2.98, "below_conduction_edge_in_hse06_ev": 1.81, "above_valence_edge_in_r2scan_ev": 1.91, "notes_on_hse06": ["Here the spin changes on the atoms beside the B, and hardly on the B itself."]}, {"charges": "−1/−2", "above_valence_edge_in_hse06_ev": 1.33, "below_conduction_edge_in_hse06_ev": 3.46, "above_valence_edge_in_r2scan_ev": 0.57, "notes_on_hse06": ["Here the spin changes on the atoms beside the B, and hardly on the B itself."]}, {"charges": "0/−2", "above_valence_edge_in_hse06_ev": 2.16, "below_conduction_edge_in_hse06_ev": 2.64, "above_valence_edge_in_r2scan_ev": 1.24}], "vertical_levels": [{"from_charge": "−1", "to_charge": "−2", "above_valence_edge_in_hse06_ev": 3.61, "below_conduction_edge_in_hse06_ev": 1.18}], "states_in_hse06": [{"charge": "0", "unpaired_electrons": 0, "carriers": "on or beside the defect", "lowest_of_the_charges_tried_at_fermi_levels": "below 2.16 eV", "formation_energy_in_r2scan_ev": 5.7, "bonds_of_the_added_B": "O at 1.43, O at 1.47, O at 1.47, O at 1.51 Å", "new_bonds_between_anions": ["O57–O64 at 1.44 Å"], "other_minima": [{"uncorrected_energy_over_this_in_hse06_ev": 1.18, "unpaired_electrons": 0}], "unpaired_electrons_tried_in_either_method": [0, 2], "starts": {"HSE06": 2, "r²SCAN": 17}, "largest_force_ev_per_angstrom": 0.029, "relaxed_positions_of_atoms_that_moved_over_0.15_angstrom": {"O1": [2.91, 5.19, 5.69], "O4": [4.22, 11.25, 11.32], "O5": [1.86, 8.82, 4.49], "O6": [4.55, 4.71, 3.65], "O8": [10.03, 11.09, 2.81], "O10": [2.24, 9.93, 2.02], "O11": [-0.25, 8.34, 6.39], "O13": [-0.05, 4.25, 3.26], "O14": [2.26, 11.27, 5.88], "O16": [4.57, 6.94, 6.71], "O17": [4.29, 8.78, 9.95], "O20": [4.92, 6.31, 9.49], "O22": [10.2, 9.3, 0.98], "O24": [10.17, 2.19, 7.38], "O28": [4.32, 3.51, 9.13], "O29": [1.99, 6.32, 3.42], "O30": [11.27, 1.62, 1.4], "O32": [5.46, 4.25, 6.52], "O33": [0.1, 7.95, 2.39], "O34": [5.86, 2.68, 2.32], "O37": [1.58, 13.25, -1.26], "O38": [2.48, 6.88, 8.84], "O43": [9.76, -0.09, 10.78], "O47": [0.55, 7.67, 10.52], "O49": [2.55, 8.76, 7.19], "O50": [7.2, 10.8, 4.85], "O51": [8.37, 1.56, 9.22], "O52": [4.25, 3.98, 0.69], "O53": [4.06, 2.02, 6.34], "O56": [5.79, 5.94, 11.79], "O57": [0.94, -0.01, 8.34], "O58": [3.06, -0.58, 9.3], "O60": [3.02, 7.42, 1.29], "O62": [0.97, -0.14, -0.05], "O64": [0.33, 10.16, 8.11], "O65": [1.06, 1.96, 5.9], "O67": [6.45, 6.38, 4.77], "O70": [1.76, 4.34, 9.57], "O71": [7.13, 2.23, 6.86], "O72": [9.96, 0.71, 5.21], "O74": [9.54, 6.84, 10.39], "O75": [2.39, 3.24, 3.91], "Ta76": [10.52, 7.54, 1.06], "Ta77": [10.6, 11.29, 0.97], "Ta78": [0.95, 6.07, 9.51], "Ta79": [8.85, 0.07, 3.73], "Ta81": [4.86, 5.51, 5.43], "Ta84": [1.32, 9.63, 6.1], "Ta86": [1.52, 4.93, 4.48], "Ta89": [4.89, -0.75, 9.57], "Ta90": [1.91, 8.19, 2.65], "Ta91": [2.87, 3.07, 10.45], "Ta98": [4.03, 3.21, 2.62], "Ta101": [11.07, 0.68, 6.64], "Ta104": [3.95, 7.91, 8.15], "B105": [1.86, 0.16, 9.53]}}, {"charge": "−1", "unpaired_electrons": 1, "carriers": "on or beside the defect", "formation_energy_in_r2scan_ev": 7.6, "correction_included_in_hse06_ev": 0.28, "bonds_of_the_added_B": "O at 1.33, O at 1.37, O at 1.37 Å", "atoms_with_most_spin": [{"atom": "O58", "spin": 0.88, "from_the_added_atom_angstrom": 1.4, "bonds": "B at 1.37 Å"}], "other_minima": [{"uncorrected_energy_over_this_in_hse06_ev": -0.27, "unpaired_electrons": 1, "carriers": "some trapped elsewhere in the film"}, {"uncorrected_energy_over_this_in_hse06_ev": 0.26, "unpaired_electrons": 1}], "unpaired_electrons_tried_in_either_method": [1], "starts": {"HSE06": 4, "r²SCAN": 15}, "largest_force_ev_per_angstrom": 0.017, "relaxed_positions_of_atoms_that_moved_over_0.15_angstrom": {"O1": [2.81, 5.38, 5.43], "O3": [9.31, 6.57, 5.04], "O4": [3.87, 11.26, 10.75], "O5": [1.84, 8.6, 4.12], "O6": [4.59, 4.73, 3.59], "O7": [8.35, 9.17, 6.26], "O8": [9.93, 11.24, 2.86], "O9": [0.05, 5.37, 5.55], "O10": [2.22, 9.61, 1.73], "O14": [2.3, 11.08, 5.64], "O16": [4.45, 6.86, 6.77], "O18": [5.35, 9.22, 5.01], "O20": [4.95, 6.32, 9.5], "O22": [10.09, 9.37, 1.0], "O23": [8.46, 1.99, 3.42], "O24": [10.12, 2.16, 7.19], "O25": [7.5, 8.51, 3.5], "O26": [4.43, 1.8, 4.09], "O27": [10.0, -0.5, 7.91], "O28": [4.38, 3.6, 9.14], "O29": [1.63, 6.1, 3.07], "O30": [11.18, 1.65, 1.27], "O32": [5.31, 4.21, 6.42], "O33": [-0.25, 8.05, 2.61], "O37": [1.74, 13.44, -1.2], "O39": [6.48, 8.08, 7.85], "O41": [7.54, 4.8, 3.41], "O43": [9.98, -0.1, 10.67], "O44": [4.38, 10.98, 2.67], "O46": [8.94, 6.58, 2.07], "O49": [2.46, 8.65, 6.96], "O50": [6.93, 11.05, 4.92], "O52": [4.36, 4.05, 0.72], "O53": [3.82, 1.98, 6.59], "O54": [9.32, 7.25, 7.78], "O55": [-0.22, 10.64, 6.14], "O57": [0.75, 1.02, 8.13], "O58": [2.59, -0.33, 8.78], "O59": [6.82, 10.91, 7.82], "O60": [3.11, 7.18, 1.16], "O62": [1.25, -0.06, 0.89], "O64": [-0.22, 9.39, 8.69], "O65": [1.02, 1.81, 5.59], "O66": [4.59, 9.8, 7.66], "O67": [6.33, 6.49, 4.83], "O68": [2.32, 0.46, 3.35], "O69": [7.01, -0.67, 10.37], "O72": [9.93, 0.34, 5.34], "O73": [8.74, 9.27, 9.12], "O75": [2.4, 3.2, 3.87], "Ta77": [10.66, 11.27, 1.15], "Ta81": [4.76, 5.55, 5.38], "Ta82": [10.23, 9.11, 7.61], "Ta84": [1.35, 9.39, 5.73], "Ta86": [1.39, 4.82, 4.34], "Ta89": [5.41, -0.75, 9.4], "Ta90": [1.65, 7.91, 2.23], "Ta91": [3.0, 3.25, 10.59], "Ta92": [7.77, 7.63, 9.14], "Ta94": [5.87, 9.93, 3.31], "Ta95": [8.64, -0.3, 9.36], "Ta97": [6.63, 9.64, 6.45], "Ta98": [4.15, 3.08, 2.78], "Ta100": [3.14, -0.14, 1.75], "Ta101": [11.17, 0.65, 6.75], "Ta102": [7.94, 6.77, 3.82], "Ta104": [3.94, 8.0, 8.12], "B105": [1.85, 0.82, 8.84]}}, {"charge": "−2", "unpaired_electrons": 0, "lowest_of_the_charges_tried_at_fermi_levels": "above 2.16 eV", "formation_energy_in_r2scan_ev": 8.17, "correction_included_in_hse06_ev": 0.7, "bonds_of_the_added_B": "O at 1.35, O at 1.35, O at 1.41 Å", "unpaired_electrons_tried_in_either_method": [0], "starts": {"HSE06": 3, "r²SCAN": 10}, "largest_force_ev_per_angstrom": 0.026, "relaxed_positions_of_atoms_that_moved_over_0.15_angstrom": {"O1": [2.84, 5.37, 5.42], "O4": [3.92, 11.29, 11.02], "O5": [1.85, 8.55, 4.17], "O6": [4.59, 4.72, 3.55], "O7": [8.43, 9.09, 6.22], "O8": [9.94, 11.26, 2.82], "O9": [0.07, 5.34, 5.58], "O10": [2.11, 9.62, 1.83], "O11": [-0.22, 8.18, 6.2], "O14": [2.33, 11.07, 5.64], "O16": [4.51, 6.82, 6.74], "O18": [5.42, 9.22, 5.0], "O20": [4.96, 6.36, 9.48], "O21": [5.38, 1.05, 8.68], "O22": [10.17, 9.33, 1.04], "O23": [8.48, 2.0, 3.49], "O24": [10.22, 2.12, 7.34], "O26": [4.43, 1.8, 4.13], "O27": [10.11, -0.52, 8.0], "O28": [4.39, 3.64, 9.12], "O29": [1.65, 6.05, 3.08], "O30": [11.15, 1.66, 1.19], "O32": [5.37, 4.18, 6.36], "O33": [-0.26, 7.92, 2.63], "O35": [7.24, 11.04, 2.47], "O37": [1.84, 13.41, -1.24], "O38": [2.45, 7.17, 8.97], "O39": [6.54, 8.03, 7.82], "O41": [7.53, 4.77, 3.42], "O43": [9.83, -0.19, 10.71], "O44": [4.31, 10.96, 2.82], "O49": [2.54, 8.63, 6.98], "O50": [6.98, 11.03, 4.9], "O51": [8.41, 1.51, 9.18], "O52": [4.38, 4.02, 0.71], "O53": [3.87, 1.99, 6.64], "O54": [9.34, 7.23, 7.79], "O55": [-0.2, 10.59, 6.13], "O57": [1.0, 0.8, 8.11], "O58": [3.07, -0.32, 8.75], "O60": [3.11, 7.22, 1.21], "O62": [1.23, -0.04, 0.87], "O64": [-0.19, 9.32, 8.71], "O65": [1.07, 1.85, 5.68], "O66": [4.74, 9.74, 7.67], "O67": [6.35, 6.5, 4.77], "O68": [2.24, 0.51, 3.43], "O71": [7.14, 2.27, 6.83], "O72": [10.02, 0.38, 5.37], "O73": [8.74, 9.26, 9.11], "O75": [2.42, 3.19, 3.9], "Ta76": [10.39, 7.56, 1.19], "Ta77": [10.59, 11.28, 1.1], "Ta79": [8.8, 0.23, 3.95], "Ta81": [4.79, 5.53, 5.33], "Ta82": [10.26, 9.09, 7.62], "Ta84": [1.39, 9.37, 5.77], "Ta86": [1.41, 4.78, 4.36], "Ta89": [4.93, -0.68, 9.38], "Ta90": [1.64, 7.87, 2.28], "Ta92": [7.79, 7.62, 9.15], "Ta94": [5.86, 10.01, 3.3], "Ta98": [4.16, 3.04, 2.79], "Ta99": [2.8, 1.29, 5.14], "Ta100": [3.0, -0.13, 1.84], "Ta101": [11.27, 0.59, 6.87], "Ta102": [7.98, 6.76, 3.79], "Ta103": [8.58, 2.96, 7.89], "Ta104": [4.02, 7.95, 8.11], "B105": [2.16, 0.67, 8.8]}}]}